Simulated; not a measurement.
{"formula": "SrCo2Ga", "space_group": "R-3m", "property": "magnetocrystalline anisotropy and orbital moments", "method": {"name": "r²SCAN with spin–orbit coupling, in the projected form, by second variation, summed by tetrahedra", "program": "dft", "known_error": "On 20 ferromagnetic metals in our tests, given their measured structures and orders, it had the measured easy direction for 16 and the anisotropy constant within a factor of two for 10, but another order can reverse its sign. r²SCAN has no unique form for spins that can tilt. On 60 random magnets with small cells, in the DFT code but with smearing, older PAW data and coarser k-meshes, the spin–orbit part in its multicollinear form, which we trust less, differed from the projected form's by a median of 21%, and had the other sign for 6. In the projected form, second variation came within 10% of self-consistent runs for 56 of the 58 of those that had both."}, "notes": ["The anisotropy is for 0 K, and includes the dipolar energy. We haven't tested the orbital moments against measurements.", "The remaining notes are on the crystal's structure and ground state.", "r²SCAN puts the magnetic metals Cr, Fe and Co too low in energy beside many of their compounds, so one that has been made can seem unstable, most of all where that element is among its competing phases.", "r²SCAN can give a metal moments that are too large, or that the real one lacks, and can choose the wrong order."], "structure": {"cell": {"a": 4.164, "c": 16.25}, "sites": [["Sr", "3a", 0, 0, 0], ["Co", "6c", 0, 0, 0.1785], ["Ga", "3b", 0, 0, 0.5]], "relaxed_in": "r²SCAN", "starting_structure": "a calculated one from the Alexandria database"}, "values": {"anisotropy_constant_MJ_per_m3": -0.017, "anisotropy_energy_meV_per_magnetic_atom": -0.0042, "easy_plane_at_right_angles_to": "c", "direction_is_clear_of_the_k_point_error": false, "orbital_moments_μB": {"spins along c": {"Co": 0.069, "Ga": -0.004}, "spins along a": {"Co": 0.07, "Ga": 0.006}}}, "ground_state": {"method": "r²SCAN", "program": "dft", "energy_above_hull_meV_per_atom": 112, "magnetic_order": "antiferromagnetic"}, "notes_on_the_results": {"notes": ["In the calculated order, spins are parallel out to 4.82 Å, and opposed in all of the Co–Co pairs at 5.58 Å and in all at 5.80 Å. The real crystal's pattern can be another.", "Spin–orbit coupling is added to the collinear state by second variation. In r²SCAN the spin moments within atomic spheres are Co ±1.68, Ga ±0.04 μB.", "The spins come out lying in the plane at right angles to c. Along c they cost 0.0042 meV per magnetic atom more, so K = −0.0167 MJ/m³, to within about 0.0100 from the k-points and how they are summed. K is too near its error, so which direction is easier isn't settled.", "In meV per magnetic atom, the energy along a less that along c is made of +0.042 from spin–orbit coupling in second variation with smearing, −0.005 from removing the smearing and −0.041 from the dipolar fields between the atoms (without a sample's shape). Half the change in each element's spin–orbit energy is Sr −0.014, Co +0.052, Ga +0.003. That splits what two elements cause together equally between them, and would add up to the first part if second order were exact.", "Orbital moments are means over a site's atoms, projected on orthogonalised (Löwdin) atomic orbitals, in second variation, and positive where parallel to the atom's spin.", "The dipolar part is summed over the spin density of the run without spin–orbit coupling. It leaves out each atom's field on itself, taking an atom to be all the points that lie nearest to it. With touching spheres as the atoms, it would be −0.043 meV per magnetic atom, in place of −0.041.", "In its projected form, r²SCAN sees the spin density only along the direction that is being tested, so a tilt of the spins away from that direction has no exchange field.", "The finest k-mesh has 3,136 points. The directions' energies are summed on it by tetrahedra, which have no smearing but converge more slowly with the k-mesh. The density, the spin and orbital moments and the elements' shares have a Gaussian smearing of 0.1 eV. The PAW data and the cutoff, of 561 eV, are the defaults of the DFT code."]}, "run_times": {"this_property": ["r²SCAN single point (8 atoms, 392 k-points, spin-polarised): 42 s on 4 vCPUs (Intel Xeon).", "NumPy and SciPy, dipolar sum over the spin density: 6 s on 4 vCPUs (Intel Xeon).", "r²SCAN single point with force-theorem magnetic anisotropy, continued from the converged state, 2 runs (8 atoms, 392 k-points, spin-polarised): 2.5 min and 8.4 min (3,136-point k-mesh for the non-self-consistent bands) on 4 vCPUs (Intel Xeon).", "Together these used 46 vCPU-minutes."]}}